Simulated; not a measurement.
{"material": "amorphous SiO₂/largely crystalline HfO₂ with an oxide layer of 75% Gd and 25% Mg", "family": "dipole layers between amorphous silica and largely crystalline hafnia", "design": {"dopant": "Gd", "codopant": "Mg", "share": 25}, "added_cations_1e14_per_cm2": {"Gd": 5.44, "Mg": 1.81}, "method": "Learned potentials made this structure. NEP89 quenched the two films, and PET-MAD relaxed them, and then, with every mass set to 25 u, melted the middle of the stack at 5000 K, held it at 3200 K for 4.5 ps, cooled it to 1400 K in 9 ps and then to 100 K, and relaxed it. r²SCAN in VASP at 420 eV (PAW, Γ point, dipole correction) then relaxed it for up to 12 steps, towards 0.12 eV/Å. Atoms tagged 0 stayed where the potentials put them, and those tagged 2 moved as one body. A threshold shift is the vacuum step of a blank, which is the same stack with a layer of HfO₂, less this stack's. The learned potential is poor for open 4f shells, so it melted Y in place of Gd, and only the DFT relaxation tells the two apart. There Gd is trivalent, with its 4f electrons held in the core, so their levels are left out of the gap. Our DFT code has no PAW file of Eu, Gd or Yb with 4f in the core, so VASP calculated these cells. The undoped ones are our DFT code's.", "check_against_measurements": "This method missed its check: for six elements, differences between mean shifts were 0.32 V off, where 0.25 was allowed and predicting no change gives 0.44. That supports a large change's direction, and not its size. The other quantities are unchecked. Measured with Gd alone, in other stacks: about −0.35 V from a cap of unknown dose, though +0.11 V without the gate's silicon overlayer (Caraveo-Frescas et al., Applied Physics Letters, 2012).", "limits": "There is no silicon channel, gate metal or fixed charge, and the layer was put at the interface by hand. The potentials have no explicit long-range electrostatics. PET-MAD's energies favour large dipoles more than r²SCAN's do, so it probably exaggerates differences between layers. The slab's free faces can set its gap. The melt's height is fixed by an assumed volume for each oxide, which the added thickness mostly repeats.", "note": "This is one small glass. Its step scatters from glass to glass by 0.6 to 1.2 V, depending on the layer, so only the mean of many is a prediction. A state's shares are of its weight inside VASP's PAW spheres, and another division would give other shares.", "zero_of_the_shifts": "The blank only adds HfO₂ to HfO₂, which should shift nothing, yet its vacuum step lies 0.26 ± 0.05 V from that of the stack with no layer, for an unknown cause. So the zero of these shifts is unsure by about that much, and those from the blank were mostly more negative than the measured ones.", "threshold_shift_of_all_cells_V": {"mean": -0.456, "standard_error": 0.075, "cells": 126, "mean_from_the_stack_with_no_layer": -0.186}, "r2SCAN": {"vacuum_step_hafnia_less_silica_eV": -1.354, "slab_gap_eV": 4.504, "highest_filled_state_shares": {"O": 0.92, "Si": 0.0, "Hf": 0.07, "Gd": 0.01, "Mg": 0.0}, "lowest_empty_state_shares": {"O": 0.15, "Si": 0.0, "Hf": 0.85, "Gd": 0.0, "Mg": 0.0}, "threshold_shift_V": -0.348, "largest_force_left_eV_per_angstrom": 0.168, "dopants": {"Gd": {"effective_coordination_number": 4.89, "oxygen_bond_angstrom": 2.254, "share_of_its_oxygens_on_Si": 0.46, "share_of_its_oxygens_on_Hf": 0.58}, "Mg": {"effective_coordination_number": 4.23, "oxygen_bond_angstrom": 2.023, "share_of_its_oxygens_on_Si": 0.33, "share_of_its_oxygens_on_Hf": 0.78}}, "Si_O_Si_bridges": 40, "oxygens_on_one_Si": 16, "O_O_bonds": 0}, "structure_from_the_learned_potentials": {"cell_angstrom": [10.5, 10.5, 29.0], "elements": "O O O O O Si Si Si Si O Si Si O O O O O O O O Si Si O O Si Si O O O O Si O O Si Si O O Si O O Si Si Si Si O Si O O O O O O Si Si O O O Si O O O O O Si O O O O O Si O O Hf O Hf Hf Hf Hf O O O O O O O O O O O Hf O O O O O O O O O O O O O O Hf Hf Hf O O O O O Hf Hf Hf O O O O O Hf Hf Hf Hf Hf Hf O Hf O Hf Hf O O O O O Hf Hf O O Hf O O O O Gd O O Mg Mg Gd O Gd O Gd O O O Gd O Gd O O", "tags": "0110100111100100111001010110001111000011111110111000011100000000001110012211112111212112212221211212122112122121212112121221222211221111212221121111111111111111111", "positions_angstrom": [[1.5, 6.109, 8.667], [10.262, 4.126, 11.982], [8.291, 0.61, 12.39], [9.453, 1.032, 5.34], [6.715, 3.163, 15.77], [4.208, 8.184, 6.345], [9.647, 2.476, 6.135], [0.238, 7.692, 14.092], [9.392, 7.51, 11.423], [3.993, 9.772, 11.008], [6.87, 4.678, 9.498], [3.072, 6.487, 8.533], [7.533, 4.379, 8.036], [9.985, 6.393, 14.564], [8.498, 3.562, 5.721], [2.8, 2.696, 7.659], [2.121, 1.383, 9.946], [0.15, 8.0, 12.414], [5.902, 7.489, 11.571], [9.347, 2.106, 7.698], [7.524, 4.675, 6.45], [8.736, 4.705, 11.994], [7.769, 8.031, 7.778], [4.132, 7.385, 13.395], [6.704, 9.218, 7.808], [0.4, 7.29, 8.938], [3.747, 3.706, 19.055], [3.265, 4.152, 5.574], [8.193, 6.123, 6.065], [9.105, 8.671, 5.538], [3.335, 7.962, 14.663], [5.978, 3.652, 12.49], [9.114, 0.549, 9.865], [4.971, 3.251, 11.324], [9.963, 10.041, 5.851], [0.976, 9.902, 5.332], [5.645, 8.907, 6.623], [2.952, 1.328, 8.523], [4.8, 1.67, 11.221], [3.477, 3.709, 11.941], [5.469, 7.371, 10.032], [5.748, 7.593, 13.185], [8.084, 10.392, 10.974], [3.411, 3.439, 13.69], [8.513, 8.827, 11.108], [2.338, 2.895, 6.102], [7.972, 4.28, 10.629], [3.908, 6.838, 9.915], [6.46, 6.226, 9.444], [3.351, 7.867, 7.698], [0.69, 3.065, 5.97], [9.98, 10.101, 7.473], [4.397, 5.188, 6.213], [4.979, 0.33, 10.314], [5.794, 8.725, 9.137], [1.789, 7.513, 14.475], [5.934, 4.643, 6.01], [2.359, 10.478, 5.947], [3.961, 5.355, 7.781], [3.424, 9.337, 5.525], [2.252, 0.192, 7.579], [2.692, 1.472, 5.352], [4.458, 0.77, 8.787], [8.807, 7.499, 6.672], [10.143, 7.243, 7.535], [4.354, 6.725, 5.598], [1.066, 8.62, 9.511], [9.881, 6.776, 10.081], [5.508, 3.84, 9.905], [9.003, 0.622, 8.255], [7.481, 0.161, 7.825], [6.262, 9.006, 13.719], [3.94, 5.138, 23.24], [5.09, 3.387, 23.664], [8.348, 8.526, 19.433], [6.306, 4.462, 14.236], [0.373, 10.395, 18.397], [9.674, 0.358, 13.74], [10.339, 3.397, 23.668], [1.88, 9.132, 17.799], [9.485, 10.406, 19.904], [1.383, 3.377, 20.035], [2.647, 3.394, 23.615], [6.617, 5.194, 17.948], [5.41, 5.138, 21.85], [6.755, 3.297, 19.989], [9.207, 3.53, 19.387], [5.409, 8.64, 21.848], [10.336, 10.396, 23.663], [5.847, 10.399, 18.205], [7.894, 10.394, 23.614], [7.936, 8.644, 21.656], [5.41, 1.641, 21.845], [5.054, 0.194, 16.419], [2.645, 10.391, 23.611], [9.596, 1.446, 17.802], [3.317, 9.598, 14.656], [2.689, 1.646, 21.656], [9.841, 2.045, 14.664], [2.687, 8.645, 21.651], [1.774, 10.407, 20.004], [5.087, 10.39, 23.661], [5.084, 6.888, 23.663], [9.576, 3.765, 16.523], [2.411, 5.214, 19.446], [1.275, 10.396, 22.138], [2.841, 1.885, 19.569], [7.938, 5.142, 21.659], [10.335, 6.893, 23.664], [1.432, 6.96, 20.048], [7.893, 6.897, 23.614], [9.582, 9.014, 17.783], [6.528, 3.39, 22.138], [8.28, 1.62, 19.607], [1.278, 3.397, 22.14], [7.058, 8.701, 17.714], [6.713, 6.991, 19.973], [7.939, 1.646, 21.657], [6.922, 10.405, 19.976], [7.897, 3.394, 23.615], [0.248, 3.317, 18.104], [3.937, 8.639, 23.237], [9.188, 8.643, 23.242], [7.891, 5.256, 19.54], [6.524, 6.89, 22.139], [9.191, 5.143, 23.243], [2.643, 6.895, 23.607], [3.943, 1.64, 23.239], [1.371, 4.889, 17.817], [8.372, 2.071, 16.18], [6.526, 10.392, 22.138], [0.159, 8.645, 21.852], [4.442, 9.038, 18.603], [4.584, 1.293, 18.928], [9.166, 6.723, 19.306], [1.593, 1.68, 17.994], [9.191, 1.646, 23.243], [2.715, 8.435, 19.506], [0.161, 1.649, 21.852], [2.688, 5.14, 21.654], [1.273, 6.894, 22.135], [0.728, 0.681, 12.422], [4.289, 4.485, 14.53], [0.159, 5.144, 21.85], [1.794, 3.538, 13.785], [5.619, 3.24, 18.06], [7.129, 1.577, 17.894], [3.747, 6.642, 19.056], [3.452, 9.529, 16.684], [8.512, 9.038, 16.164], [10.344, 4.292, 14.508], [8.092, 0.277, 15.324], [5.175, 0.271, 14.297], [8.273, 4.191, 13.483], [5.448, 7.083, 17.835], [4.01, 7.622, 16.116], [6.589, 0.133, 10.476], [6.451, 6.404, 14.057], [1.346, 2.692, 11.685], [8.585, 6.331, 12.138], [1.866, 9.796, 11.036], [3.924, 1.951, 13.896], [10.021, 9.045, 14.708]]}, "structure_after_r2SCAN": {"cell_angstrom": [10.5, 10.5, 29.0], "elements": "O O O O O Si Si Si Si O Si Si O O O O O O O O Si Si O O Si Si O O O O Si O O Si Si O O Si O O Si Si Si Si O Si O O O O O O Si Si O O O Si O O O O O Si O O O O O Si O O Hf O Hf Hf Hf Hf O O O O O O O O O O O Hf O O O O O O O O O O O O O O Hf Hf Hf O O O O O Hf Hf Hf O O O O O Hf Hf Hf Hf Hf Hf O Hf O Hf Hf O O O O O Hf Hf O O Hf O O O O Gd O O Mg Mg Gd O Gd O Gd O O O Gd O Gd O O", "tags": "0110100111100100111001010110001111000011111110111000011100000000001110012211112111212112212221211212122112122121212112121221222211221111212221121111111111111111111", "positions_angstrom": [[1.5, 6.109, 8.667], [10.256, 4.298, 11.897], [8.253, 0.826, 12.348], [9.453, 1.032, 5.34], [6.717, 3.581, 15.71], [4.208, 8.184, 6.345], [9.647, 2.476, 6.135], [0.199, 8.055, 14.08], [9.376, 7.662, 11.408], [3.99, 9.788, 10.988], [6.839, 4.708, 9.465], [3.072, 6.487, 8.533], [7.533, 4.379, 8.036], [9.891, 6.814, 14.608], [8.498, 3.562, 5.721], [2.8, 2.696, 7.659], [2.135, 1.416, 9.944], [0.122, 8.212, 12.384], [5.891, 7.525, 11.542], [9.347, 2.106, 7.698], [7.524, 4.675, 6.45], [8.734, 4.849, 11.925], [7.769, 8.031, 7.778], [4.086, 7.646, 13.345], [6.704, 9.218, 7.808], [0.428, 7.336, 8.926], [3.734, 4.253, 18.957], [3.265, 4.152, 5.574], [8.193, 6.123, 6.065], [9.105, 8.671, 5.538], [3.315, 8.324, 14.579], [5.985, 3.651, 12.52], [9.116, 0.593, 9.859], [4.99, 3.284, 11.327], [9.963, 10.041, 5.851], [0.976, 9.902, 5.332], [5.645, 8.907, 6.623], [2.952, 1.328, 8.523], [4.766, 1.692, 11.283], [3.527, 3.875, 11.857], [5.443, 7.403, 10.014], [5.706, 7.828, 13.123], [8.056, 10.516, 10.979], [3.393, 3.741, 13.615], [8.456, 8.951, 11.133], [2.338, 2.895, 6.102], [7.942, 4.384, 10.607], [3.889, 6.849, 9.918], [6.397, 6.243, 9.396], [3.351, 7.867, 7.698], [0.69, 3.065, 5.97], [9.98, 10.101, 7.473], [4.397, 5.188, 6.213], [4.962, 0.37, 10.32], [5.793, 8.752, 9.136], [1.756, 7.894, 14.427], [5.934, 4.643, 6.01], [2.359, 10.478, 5.947], [3.961, 5.355, 7.781], [3.424, 9.337, 5.525], [2.252, 0.192, 7.579], [2.692, 1.472, 5.352], [4.458, 0.77, 8.787], [8.807, 7.499, 6.672], [10.143, 7.243, 7.535], [4.354, 6.725, 5.598], [1.122, 8.659, 9.483], [9.886, 6.909, 10.084], [5.528, 3.812, 9.889], [9.003, 0.622, 8.255], [7.481, 0.161, 7.825], [6.209, 9.278, 13.548], [3.953, 5.712, 23.112], [5.103, 3.961, 23.537], [8.357, 9.073, 19.352], [6.323, 4.735, 14.134], [0.385, 10.948, 18.327], [9.643, 0.73, 13.713], [10.353, 3.971, 23.541], [1.897, 9.705, 17.7], [9.488, 10.97, 19.825], [1.376, 3.942, 19.92], [2.661, 3.969, 23.487], [6.678, 5.725, 17.838], [5.423, 5.712, 21.723], [6.761, 3.856, 19.878], [9.198, 4.078, 19.277], [5.422, 9.214, 21.72], [10.349, 10.97, 23.536], [5.84, 10.923, 18.082], [7.908, 10.968, 23.486], [7.95, 9.218, 21.529], [5.424, 2.216, 21.718], [5.119, 0.563, 16.258], [2.658, 10.966, 23.483], [9.592, 1.968, 17.731], [3.348, 9.953, 14.494], [2.702, 2.221, 21.528], [9.883, 2.418, 14.614], [2.7, 9.22, 21.524], [1.777, 10.969, 19.901], [5.1, 10.965, 23.533], [5.098, 7.463, 23.535], [9.561, 4.208, 16.422], [2.402, 5.774, 19.328], [1.288, 10.971, 22.01], [2.842, 2.454, 19.446], [7.951, 5.717, 21.531], [10.349, 7.467, 23.537], [1.446, 7.523, 19.933], [7.906, 7.471, 23.486], [9.614, 9.555, 17.729], [6.542, 3.965, 22.011], [8.272, 2.154, 19.505], [1.292, 3.971, 22.012], [7.09, 9.238, 17.638], [6.733, 7.54, 19.869], [7.953, 2.22, 21.53], [6.906, 10.97, 19.866], [7.91, 3.968, 23.488], [0.24, 3.857, 18.009], [3.951, 9.214, 23.109], [9.201, 9.218, 23.114], [7.914, 5.805, 19.431], [6.538, 7.464, 22.012], [9.204, 5.717, 23.115], [2.657, 7.47, 23.479], [3.956, 2.214, 23.112], [1.358, 5.42, 17.706], [8.398, 2.51, 16.1], [6.539, 10.966, 22.011], [0.172, 9.22, 21.724], [4.452, 9.568, 18.504], [4.539, 1.815, 18.738], [9.169, 7.282, 19.209], [1.576, 2.239, 17.9], [9.205, 2.22, 23.115], [2.733, 8.989, 19.391], [0.174, 2.223, 21.724], [2.702, 5.714, 21.526], [1.286, 7.468, 22.008], [0.69, 0.888, 12.409], [4.323, 4.767, 14.419], [0.172, 5.719, 21.722], [1.798, 3.979, 13.66], [5.627, 3.774, 17.932], [7.135, 2.074, 17.792], [3.739, 7.19, 18.957], [3.455, 10.0, 16.53], [8.531, 9.484, 16.138], [10.367, 4.713, 14.42], [8.089, 0.701, 15.267], [5.241, 0.663, 14.1], [8.263, 4.397, 13.43], [5.47, 7.593, 17.713], [3.972, 8.041, 16.045], [6.57, 0.218, 10.446], [6.418, 6.682, 14.042], [1.367, 2.854, 11.645], [8.584, 6.468, 12.11], [1.842, 9.851, 11.092], [3.726, 2.216, 13.895], [10.015, 9.444, 14.644]]}, "run_times": ["melt and quench of 2 cells with the learned potential PET-MAD, 64 runs (163 atoms): 2,871 to 4,697 s each on 4 vCPUs (AMD EPYC).", "r²SCAN relaxation in VASP, 126 runs (163 atoms): 988 to 4,144 s each on 16 vCPUs (AMD EPYC, Intel Xeon).", "HSE06 single point in VASP, 4 runs (163 atoms): 1,244 to 1,640 s each on 16 vCPUs (AMD EPYC, Intel Xeon)."]}